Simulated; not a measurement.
{"formula": "TiNi6Sn", "space_group": "P4/mmm", "property": "band gap", "method": {"name": "HSE06, without phonons or spin–orbit coupling", "program": "dft", "known_error": "In our tests HSE06 closed several narrow gaps, of up to 0.3 eV, and an optical one of 0.75 eV. A zero can also be false where the real crystal has a lower symmetry."}, "values": {"band_gap_eV": 0.0, "band_gap_with_spin_orbit_eV": null}, "structure": {"cell": {"a": 3.639, "c": 7.224}, "sites": [["Ti", "1a", 0, 0, 0], ["Ni", "1c", 0.5, 0.5, 0], ["Ni", "1d", 0.5, 0.5, 0.5], ["Ni", "4i", 0, 0.5, 0.2396], ["Sn", "1b", 0, 0, 0.5]], "relaxed_in": "r²SCAN", "starting_structure": "a guess, made by putting other elements into a structure that a learned potential had relaxed, and scaling its cell"}, "ground_state": {"method": "r²SCAN", "program": "dft", "energy_above_hull_meV_per_atom": 4, "band_gap_eV": 0.0, "band_gap_with_spin_orbit_eV": 0.0, "magnetic_order": "none"}, "notes_on_the_results": {"notes": ["HSE06 with spin–orbit coupling wasn't run, since so plain a metal would have no gap with it either."]}, "run_times": {"this_property": ["HSE06 single point with band energies (8 atoms, 144 k-points, bands at 2 k-points): 25 s on 16 vCPUs (Intel Xeon)."]}}